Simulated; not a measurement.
{"formula": "Cu3Zn3Te2O12", "space_group": "I2_13", "property": "electric field gradients and quadrupole couplings", "method": {"name": "r²SCAN+U (U = 3 eV on Cu)", "program": "dft", "known_error": "In our tests on 74 crystals, none a known magnet or with a U, 83 quadrupole couplings lay typically 10% from the measured ones, but small ones can be far off, and in four salts with nearly degenerate d orbitals Fe's Mössbauer splittings were mostly 1.6 to 3 times too large."}, "notes": ["The gradients are for atoms at rest. Vzz is the tensor's principal value of largest size. A coupling is the size of eQVzz/h, for the isotope's tabulated quadrupole moment Q (Stone, IAEA, INDC(NDS)-0833, 2021). A site's number counts its element's sites in the structure's order.", "Spin–orbit coupling is left out, which can move the gradients at and beside Te. In our tests it moved some heavy elements' by next to nothing, and Bi's in Bi₂Se₃ by over half.", "The gradients are those of the magnetic state, whose order, uneven filling of the orbitals or slight distortion can give a site a gradient or an asymmetry that the structure's symmetry forbids. Where it makes a site's atoms differ, the largest is given. An NQR line leaves out the hyperfine field of that order, which would split it.", "The remaining notes are on the crystal's structure and ground state.", "In our tests on ten oxides and oxychlorides of divalent Cu, the gap in r²SCAN with a U missed measured ones by 0.4 eV on average, and was from 1.0 too narrow to 0.4 too wide.", "r²SCAN+U can choose the wrong magnetic order, or give one to a crystal that really has none."], "caution": "The crystal's structure or ground state is in some doubt; see the notes after the results.", "values": {"sites": {"Cu": {"Vzz_1e21_V_per_m2": -17.9, "asymmetry": 0.06, "Vzz_axis": "at 87° to its shortest bond (to O)", "isotope": "63Cu", "quadrupole_coupling_size_MHz": 95.3, "highest_NQR_line_MHz": 47.7}, "Zn": {"Vzz_1e21_V_per_m2": 9.54, "asymmetry": 0.09, "isotope": "67Zn", "quadrupole_coupling_size_MHz": 28.2, "highest_NQR_line_MHz": 8.43}, "Te": {"Vzz_1e21_V_per_m2": 1.02, "asymmetry": 0.0}, "O1": {"Vzz_1e21_V_per_m2": 11.4, "asymmetry": 0.51, "isotope": "17O", "quadrupole_coupling_size_MHz": 7.04, "highest_NQR_line_MHz": 2.02}, "O2": {"Vzz_1e21_V_per_m2": 10.4, "asymmetry": 0.35, "isotope": "17O", "quadrupole_coupling_size_MHz": 6.45, "highest_NQR_line_MHz": 1.89}}}, "structure": {"cell": {"a": 9.592}, "sites": [["Cu", "12b", 0.4683, 0, 0.25], ["Zn", "12b", 0.965, 0, 0.25], ["Te", "8a", 0.2532, 0.2532, 0.2532], ["O", "24c", 0.1052, 0.3731, 0.825], ["O", "24c", 0.1094, 0.1314, 0.3288]], "relaxed_in": "r²SCAN+U (U = 3 eV on Cu)", "starting_structure": "a calculated one from the Materials Project"}, "ground_state": {"method": "r²SCAN+U", "program": "dft", "energy_above_hull_meV_per_atom": 24, "magnetic_order": "antiferromagnetic", "kind_of_order_is_decided_in_this_method": false}, "notes_on_the_results": {"notes": ["Among the atoms of Cu, Vzz lies along 6 different directions.", "By Löwdin's projections, Cu's d orbitals hold 9.25 electrons, and dxy + dx²−y² − (dxz + dyz)/2 − dz² is −0.68, with z along the axis of Vzz. These counts move charge from anions to cations, so they compare only between sites with like neighbours, and to about 0.03 electron. A positive imbalance makes Vzz more positive, but uneven p orbitals, which aren't counted, often outweigh it.", "The remaining notes are on the crystal's structure and ground state.", "The magnetic order is undecided, since the lowest states are too close to rank with confidence.", "The electrons with a U may settle in several states, and this is the lowest that a search found in this cell."]}, "run_times": {"this_property": ["r²SCAN+U single point with electric field gradients (40 atoms, 5×5×5 k-mesh, spin-polarised): 1.8 min on 16 vCPUs (AMD EPYC).", "r²SCAN+U single point (40 atoms, 5×5×5 k-mesh, spin-polarised): 2.1 min on 16 vCPUs (AMD EPYC).", "Together these used 61 vCPU-minutes."]}}